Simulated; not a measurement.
{"molecule": "WF2(OH)", "what": "The cross section and rate for the ionisation of difluoro(hydroxo)tungsten by electrons, with its polarisability, in the gas", "formula": "HF2OW", "ligands": {"OH": "hydroxo"}, "about": "Each species is calculated as one molecule in vacuum, in its lowest form found. Molecules are chosen to fill series, and some have never been made.", "series": ["The ions of MF2(OH), in the gas", "The ions of WF2X, in the gas", "The ions of WFₙ(OH), in the gas", "The ions of WF₃₋ₙ(OH)ₙ, in the gas"], "method": {"structure": "The lowest form found of the neutral, a quartet, from starts that the learned potential OrbMol-v2 proposed. It was relaxed in ωB97X-D3(BJ), in PySCF.", "cross_section": "The binary-encounter-Bethe (BEB) model of Kim and Rudd (Phys. Rev. A 50, 3954), a formula with no fitted constant, on the binding and kinetic energies of Hartree–Fock orbitals from PySCF 2.15.1. Those are in def2-TZVP. The level with the largest share (100%) of the orbital that ωB97X-D3(BJ)'s ion lacks is moved to ωB97M-V's vertical ionisation energy, as is any that lies above that, and the others keep Hartree–Fock's energies, which are often too deep. The rates depend strongly on those levels, so they're rougher than the peak. It's the total over all the ions that a collision gives, but leaves out excitation followed by autoionisation. Orbitals of like energies are listed together. Atoms beyond Ne have that basis uncontracted, and SBKJC core potentials, after Huo and Kim (Chem. Phys. Lett. 319, 576). Ionisation from those cores is left out.", "on_G₀W₀'s_levels": "The same sum, on ωB97X-D3(BJ)'s orbitals in that basis, with their binding energies from PySCF's G₀W₀ (density-fitted, by analytic continuation), and with no level moved. Each estimates a band of the photoelectron spectrum, without spin–orbit coupling, though beyond about 20 eV a real band often breaks up into satellites. Levels that DFT puts deeper than 40 eV only keep DFT's energies, and are marked so. A level's make-up is Löwdin's, in the free atoms' orbitals. Each spin has levels of its own, which only roughly stand for the ion's multiplets.", "dipole_and_polarisability": "ωB97M-V without its VV10 term, in PySCF, with all electrons in x2c-TZVPPall and diffuse functions. The polarisability is the electronic part alone, from the dipole in small static fields."}, "checks_against_measurements": ["On 1 measured peak cross section of a transition metal's compound, BEB on Hartree–Fock's levels is off by 0.30 Å² (2.0%), but that is too few to judge. BEB on G₀W₀'s levels is off by 9.7%.", "The rates, and the cross sections away from the peak, aren't checked.", "On 23 measured first photoelectron bands of transition metals' compounds (mostly closed shells), G₀W₀ is off by a mean of 0.25 eV (2.6%) and at most 0.7 eV, which passes the limit of 5% that was set beforehand. Their deeper levels aren't checked.", "On 16 measured polarisabilities (of hydrides, halides, three metallocenes and OsO4), ωB97M-V is off by a mean of 0.31 Å³ (3.6%), which passes the limit of 6% that was set beforehand, as do its trends. It had no case like this one, so this counts as unchecked."], "doubts": ["Some of these results are doubtful; see the notes after them."], "vertical_ionisation_energy_eV": {"ωB97M-V": 8.52, "PBE0-D3(BJ)": 8.56, "r²SCAN-D4": 8.37, "B2GP-PLYP-D3(BJ)": 8.44, "CCSD(T)": 8.49}, "Hartree–Fock_orbitals_[binding_eV,kinetic_eV,electrons]": [[10.5, 53.2, 1], [10.6, 61.2, 1, "moved to the ionisation energy"], [10.8, 38.7, 1], [14.3, 58.3, 1], [14.6, 59.4, 1], [15.1, 61.3, 1], [15.5, 61.7, 1], [16.9, 81.2, 4], [17.2, 77.1, 2], [18.0, 78.8, 3], [18.4, 77.3, 3], [19.3, 53.9, 2], [36.1, 74.6, 2], [41.7, 106.0, 4], [51.2, 51.5, 1], [53.8, 50.3, 2], [57.4, 49.3, 3], [93.7, 37.0, 1], [96.8, 36.2, 1], [560.0, 794.4, 2], [714.8, 1013.4, 4]], "BEB_cross_section_Å²": {"10 eV": 0.0924, "12 eV": 0.342, "15 eV": 0.798, "20 eV": 2.0, "30 eV": 4.43, "50 eV": 6.76, "70 eV": 7.66, "100 eV": 7.98, "200 eV": 7.06, "500 eV": 4.53, "1000 eV": 2.85}, "its_peak": {"eV": 100, "Å²": 7.98}, "BEB_rate_coefficient_for_Maxwellian_electrons_m³_per_s": {"kT = 2 eV": {"value": 1.7e-16, "with_the_methods'_highest_and_lowest_ionisation_energies": [1.7e-16, 1.8e-16]}, "kT = 3 eV": {"value": 1.2e-15, "with_the_methods'_highest_and_lowest_ionisation_energies": [1.2e-15, 1.3e-15]}, "kT = 5 eV": {"value": 8e-15, "with_the_methods'_highest_and_lowest_ionisation_energies": [7.9e-15, 8.1e-15]}, "kT = 10 eV": {"value": 4.5e-14, "with_the_methods'_highest_and_lowest_ionisation_energies": [4.4e-14, 4.5e-14]}}, "on_G₀W₀'s_levels": {"G₀W₀_levels_[binding_eV,kinetic_eV,electrons,make-up]": [[8.5, 59.0, 2, "79% W 5d"], [9.5, 33.7, 1, "65% W 5d, 32% W 6s"], [13.0, 62.2, 2, "85% O 2p"], [13.4, 63.7, 1, "80% O 2p"], [13.8, 65.3, 1, "69% O 2p"], [14.8, 81.8, 4, "95% F 2p"], [15.3, 77.3, 3, "83% F 2p"], [15.8, 76.6, 2, "80% F 2p"], [16.3, 78.3, 3, "81% F 2p"], [17.8, 54.7, 2, "67% O 2p"], [31.5, 75.3, 2, "74% O 2s"], [35.9, 107.5, 4, "91% F 2s"], [47.6, 51.0, 1, "100% W 5p", "DFT's"], [49.3, 49.9, 2, "96% W 5p", "DFT's"], [50.7, 49.6, 3, "98% W 5p", "DFT's"], [85.4, 37.2, 2, "99% W 5s", "DFT's"], [523.8, 793.9, 2, "100% O 1s", "DFT's"], [673.4, 1012.9, 4, "100% F 1s", "DFT's"]], "BEB_cross_section_Å²": {"10 eV": 0.224, "12 eV": 0.63, "15 eV": 1.32, "20 eV": 3.17, "30 eV": 5.95, "50 eV": 8.49, "70 eV": 9.42, "100 eV": 9.63, "200 eV": 8.33, "500 eV": 5.27, "1000 eV": 3.29}, "its_peak": {"eV": 93, "Å²": 9.65}, "BEB_rate_coefficient_for_Maxwellian_electrons_m³_per_s": {"kT = 2 eV": 3.2e-16, "kT = 3 eV": 2.1e-15, "kT = 5 eV": 1.2e-14, "kT = 10 eV": 6.2e-14}, "agreement": "Its first level, at 8.44 eV, is 3% below ωB97M-V's vertical ionisation energy without its spin–orbit shift. Its peak is 21% above that on Hartree–Fock's levels, and its rate at kT = 3 eV is 69% above theirs."}, "in_ωB97M-V": {"dipole_moment_D": 1.98, "mean_polarisability_Å³": 6.68}, "atoms_in_ωB97X-D3(BJ)_Å": "W 0.000 0.000 0.000; F -1.231 1.251 -0.686; F 0.046 -0.450 1.830; O 1.195 -0.855 -1.189; H 2.064 -0.490 -1.386", "notes_on_the_results": {"doubts": ["The doublet of WF2(OH) lies too close to its quartet to be sure of its spin."]}, "run_times": ["ωB97X-D3(BJ) relaxations of a neutral species, with its vibrations, and its single points in four functionals and with spin–orbit coupling, and its ions at that structure, its Hartree–Fock orbitals and its dipole in small fields, in PySCF (5 atoms): 813 s on 4 vCPUs (Intel Xeon).", "ωB97X-D3(BJ) single points of a neutral and its cation, with the neutral's Hartree–Fock orbitals and G0W0 levels, in PySCF (5 atoms): 24 s on 4 vCPUs (AMD EPYC)."]}